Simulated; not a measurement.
{"material": "amorphous Ge₂₂Te₇₈ oxide", "family": "optical oxide films and glasses", "design": {"base": "Te", "second": "Ge", "second_percent": 22, "third": null, "third_percent": 0, "fourth": null, "fourth_percent": 0}, "nominal_atomic_percent": {"Ge": 7.33, "O": 66.67, "Te": 26.0}, "method": "One cell of this glass, which learned potentials quenched from the melt and DFT then relaxed. One cell's values scatter about the glass's. Springs kept the hot anions from pairing. So fast a quench leaves more disorder than a real glass has, and the composition may really crystallise or unmix. VASP then calculated the cells in r²SCAN+rVV10 at one k-point, without spin. A cell counts as relaxed if no force is over 0.15 eV/Å. A learned potential proposes how the ions follow a strain or a field, and directions in which it slides are pinned. That can leave one cell's modulus a fifth too high. The moduli are Voigt's averages, an upper bound. Neighbours are counted within 1.32 times the cation's usual distance to its three nearest anions, and their means are over the cations. The mean bond length averages each kind of bond's median. The formation energy is from the elements' crystals and molecules, whose runs had their own cutoff and k-meshes, with no correction. The electrons' responses are plain r²SCAN's. The spectrum is of independent electrons on a finer mesh, with the empty bands raised by HSE06's shift. Tauc's line is fitted where α is 30,000 to 200,000 per cm, and no gap is given where it ends well below the cells' lowest transitions. The index is at 633 nm, from ε∞ in a finite field, with that spectrum's dispersion.", "check_against_measurements": {"summary": "Against measurements on dense films and bulk glasses of oxides and oxynitrides, this method's mean error, and its root-mean-square error in a change, were: density 1% low and 5% (45 cases); Young's modulus 18% low and 21% (29 cases); index 1% high and 3% (34 cases); dielectric constant κ 3% low and 37% (76 cases); Tauc gap 13% low and 23% (31 cases, and 1 with no value). Over amorphous materials of all sorts, they were 1% high and 2% for 50 bond lengths, and 1% high and 13% for 53 coordination numbers. No formation energy or thermal conductivity was compared.", "properties": {"density": {"bar": "met", "least_change_taken_as_resolved": "12%"}, "Young's modulus": {"bar": "missed, with an error in a change of 21% (23% among films), against a bar of 11% and 64% for predicting no change", "least_change_taken_as_resolved": "26%"}, "refractive index": {"bar": "missed, with an error in a change of 4.1% among films, against a bar of 3.5% and 19% for predicting no change", "least_change_taken_as_resolved": "7%"}, "dielectric constant κ": {"bar": "missed, with an error in a change of 37% (45% among films), against a bar of 15% and 90% for predicting no change", "least_change_taken_as_resolved": "57%"}, "Tauc gap": {"bar": "missed, with an error in a change of 23%, against a bar of 9% and 39% for predicting no change", "least_change_taken_as_resolved": "26%"}, "mean bond length": {"bar": "missed, with an error in a change of 2.7% among films, against a bar of 2% and 22% for predicting no change", "least_change_taken_as_resolved": "4%"}, "mean coordination number": {"bar": "missed, with an error in a change of 13% (15% among films), against a bar of 10% and 69% for predicting no change", "least_change_taken_as_resolved": "17%"}}}, "atoms_in_the_cell": {"Ge": 8, "O": 68, "Te": 26}, "density_g_per_cm3": 5.31, "youngs_modulus_gpa": 51.363, "mean_coordination": 4.265, "mean_bond_length_angstrom": 1.926, "formation_energy_ev_per_atom": -1.218, "static_dielectric_constant": 15.676, "refractive_index": 2.072, "tauc_gap_ev": 3.594, "bulk_modulus_gpa": 34.918, "shear_modulus_gpa": 20.466, "electronic_dielectric_constant": 4.068, "hse06_gap_between_levels_at_gamma_ev": 3.804, "failures": [], "structure_from_the_learned_potential": {"cubic_cell_side_angstrom": 11.429, "positions_angstrom": {"Ge": [[6.38, 6.786, 6.825], [2.792, 5.72, 1.044], [5.431, 6.504, 2.318], [6.421, 9.588, 3.049], [11.107, 4.962, 2.141], [0.77, 7.81, 8.287], [6.325, 6.288, 10.576], [4.849, 9.222, 5.569]], "O": [[10.98, 3.238, 0.003], [3.676, 4.225, 1.969], [7.2, 10.348, 4.527], [4.326, 1.677, 2.297], [4.579, 6.551, 7.19], [4.737, 2.257, 9.887], [11.112, 6.258, 3.298], [8.188, 7.492, 6.818], [0.935, 9.338, 7.516], [6.803, 8.102, 11.066], [5.742, 0.967, 7.732], [0.478, 10.835, 1.948], [3.209, 1.736, 7.13], [4.867, 9.193, 3.786], [10.599, 4.724, 5.863], [5.746, 5.731, 3.814], [2.213, 6.89, 8.525], [7.428, 0.799, 11.051], [0.95, 0.595, 7.958], [9.009, 5.185, 8.004], [9.033, 9.622, 11.013], [4.701, 6.951, 10.12], [10.628, 2.829, 7.876], [4.135, 3.401, 4.49], [6.611, 7.869, 2.349], [2.937, 10.784, 2.63], [2.549, 4.777, 6.736], [0.584, 0.967, 10.804], [1.767, 2.935, 8.922], [9.822, 9.482, 5.259], [4.936, 3.775, 7.541], [1.947, 9.849, 0.052], [11.287, 8.522, 1.134], [8.667, 1.474, 3.669], [2.782, 2.312, 0.12], [3.695, 6.767, 2.226], [10.868, 3.302, 2.684], [3.194, 8.713, 6.026], [9.784, 0.965, 1.131], [8.013, 3.032, 5.825], [8.665, 5.577, 4.114], [0.994, 6.763, 5.543], [0.651, 9.33, 3.968], [3.445, 4.82, 11.044], [6.036, 7.889, 5.521], [2.323, 7.201, 0.091], [11.166, 0.516, 4.559], [9.751, 5.412, 1.1], [10.771, 7.033, 7.625], [4.238, 10.986, 5.684], [1.701, 4.429, 4.138], [5.948, 4.509, 10.046], [3.324, 10.524, 8.196], [5.735, 9.563, 7.248], [5.966, 5.686, 0.863], [10.649, 5.232, 9.946], [6.768, 5.184, 6.202], [7.961, 9.801, 2.001], [8.161, 6.018, 10.626], [4.405, 9.18, 0.699], [2.726, 1.347, 4.633], [7.986, 3.236, 1.416], [8.804, 0.489, 6.322], [7.481, 10.493, 8.849], [5.824, 11.019, 2.147], [0.133, 8.184, 9.901], [6.811, 6.677, 8.638], [1.203, 5.096, 1.335]], "Te": [[2.216, 1.315, 9.943], [8.247, 10.059, 6.105], [8.197, 8.24, 0.9], [1.653, 9.269, 2.228], [7.154, 4.488, 4.491], [10.364, 6.42, 5.051], [7.973, 1.449, 1.805], [4.174, 11.356, 1.336], [3.588, 5.394, 8.29], [4.379, 1.594, 5.616], [3.504, 8.408, 10.65], [1.226, 2.24, 7.138], [10.573, 10.495, 3.581], [8.783, 7.039, 8.608], [2.811, 2.818, 3.223], [2.276, 10.358, 6.556], [10.932, 4.735, 7.97], [2.55, 5.818, 5.073], [4.523, 3.38, 0.27], [9.518, 2.015, 5.322], [0.051, 1.95, 1.255], [0.036, 9.684, 11.083], [6.103, 2.982, 8.742], [8.667, 11.291, 10.037], [9.301, 4.347, 11.011], [5.303, 10.788, 8.611]]}}, "structure_relaxed_by_dft": {"cubic_cell_side_angstrom": 11.597, "positions_angstrom": {"Ge": [[6.457, 6.868, 6.957], [2.874, 5.795, 1.104], [5.574, 6.572, 2.351], [6.468, 9.722, 3.044], [11.293, 5.044, 2.152], [0.796, 7.924, 8.414], [6.444, 6.332, 10.743], [4.934, 9.362, 5.662]], "O": [[11.158, 3.277, 0.054], [3.681, 4.236, 1.991], [7.393, 10.395, 4.48], [4.244, 1.685, 2.328], [4.655, 6.637, 7.369], [4.774, 2.338, 10.046], [11.231, 6.294, 3.372], [8.279, 7.571, 6.932], [1.02, 9.463, 7.653], [6.931, 8.163, 11.188], [5.757, 1.001, 7.874], [0.47, 10.909, 1.918], [3.221, 1.742, 7.206], [4.959, 9.314, 3.881], [10.812, 4.804, 5.978], [5.948, 5.794, 3.837], [2.24, 6.979, 8.619], [7.593, 0.772, 11.239], [0.979, 0.659, 8.2], [9.193, 5.283, 8.113], [9.14, 9.738, 11.157], [4.819, 7.047, 10.3], [10.863, 2.949, 8.047], [4.191, 3.396, 4.524], [6.693, 7.998, 2.362], [2.937, 10.878, 2.675], [2.585, 4.888, 6.857], [0.64, 0.987, 11.022], [1.833, 2.974, 9.081], [9.994, 9.688, 5.271], [4.942, 3.863, 7.708], [1.99, 9.939, 0.088], [11.493, 8.598, 1.113], [8.627, 1.782, 3.694], [2.805, 2.385, 0.095], [3.822, 6.8, 2.294], [11.066, 3.382, 2.713], [3.267, 8.859, 6.148], [9.937, 1.011, 1.264], [8.253, 3.146, 5.963], [8.813, 5.635, 4.28], [1.011, 6.845, 5.589], [0.629, 9.48, 3.958], [3.517, 4.904, 11.244], [6.058, 7.967, 5.657], [2.465, 7.292, 0.141], [11.113, 0.544, 4.278], [9.944, 5.483, 1.082], [10.93, 7.188, 7.759], [4.25, 11.145, 5.752], [1.785, 4.525, 4.236], [5.995, 4.578, 10.2], [3.425, 10.652, 8.302], [5.876, 9.811, 7.269], [6.089, 5.77, 0.875], [10.805, 5.267, 10.079], [6.829, 5.26, 6.31], [7.896, 9.999, 1.852], [8.29, 6.033, 10.776], [4.501, 9.298, 0.736], [2.749, 1.37, 4.69], [8.053, 3.248, 1.32], [8.812, 0.506, 6.226], [7.615, 10.721, 8.953], [5.793, 11.25, 2.347], [0.235, 8.306, 10.059], [6.937, 6.723, 8.771], [1.241, 5.253, 1.396]], "Te": [[2.232, 1.336, 10.121], [8.4, 10.22, 6.081], [8.276, 8.41, 0.872], [1.666, 9.377, 2.245], [7.293, 4.559, 4.628], [10.537, 6.462, 5.135], [8.087, 1.496, 1.8], [4.189, 11.532, 1.443], [3.606, 5.497, 8.416], [4.372, 1.584, 5.695], [3.64, 8.493, 10.865], [1.243, 2.281, 7.338], [10.687, 10.544, 3.47], [8.896, 7.116, 8.692], [2.828, 2.871, 3.31], [2.364, 10.478, 6.702], [11.108, 4.844, 8.107], [2.584, 5.916, 5.19], [4.517, 3.417, 0.281], [9.609, 2.036, 5.308], [0.028, 2.005, 1.317], [0.105, 9.777, 11.257], [6.111, 3.077, 8.905], [8.794, 11.415, 10.203], [9.47, 4.428, 11.169], [5.416, 10.959, 8.691]]}}, "run_times": ["melt and quench on the learned potential PET-MAD-S 1.6 (with VASP's single points, to correct its pressure), 6 runs (99 to 102 atoms): 5,768 to 7,207 s each on 4 vCPUs (AMD EPYC).", "r²SCAN+rVV10 relaxation in VASP, 6 runs (99 to 102 atoms): 581 to 1,639 s each on 16 vCPUs (AMD EPYC, Intel Xeon).", "r²SCAN response to a field in VASP, 4 runs (99 to 102 atoms): 846 to 1,998 s each on 16 vCPUs (AMD EPYC, Intel Xeon).", "r²SCAN+rVV10 force constants in VASP, 4 runs (99 to 102 atoms): 1,159 to 1,728 s each on 16 vCPUs (AMD EPYC, Intel Xeon).", "r²SCAN+rVV10 elastic constants in VASP, 6 runs (99 to 102 atoms): 1,700 to 3,211 s each on 16 vCPUs (AMD EPYC, Intel Xeon).", "HSE06 levels in VASP, 4 runs (99 to 102 atoms): 194 to 277 s each on 16 vCPUs (Intel Xeon).", "r²SCAN optical spectrum in VASP, 4 runs (99 to 102 atoms): 774 to 1,142 s each on 16 vCPUs (AMD EPYC, Intel Xeon)."]}